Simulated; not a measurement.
{"formula": "HfNb2Ru5B2", "space_group": "Cmmm", "property": "Mössbauer parameters", "of": {"nucleus": "99Ru"}, "method": {"name": "r²SCAN", "program": "dft", "known_error": "In our tests its isomer shifts missed 11 measured ones by 0.06 mm/s on average, of a range of 1.9."}, "notes": ["The parameters are for atoms at rest. Velocities are for the γ ray of 89.4 keV. The coupling is eQVzz, for the excited level's tabulated quadrupole moment Q of +231 mb (Stone, IAEA, INDC(NDS)-0833, 2021). A site's number counts its element's sites in the structure's order.", "The isomer shift is against Ru metal, from the density at the nucleus by a straight line that is fitted to the measured shifts of 11 sites. Four of those are complex ions, which we calculated in salts of our own choice. We haven't compared this nucleus's calculated couplings with measured ones.", "Spin–orbit coupling is left out, which can move the gradients at and beside Hf. In our tests it moved some heavy elements' by next to nothing, and Bi's in Bi₂Se₃ by over half."], "structure": {"cell": {"a": 13.291, "b": 13.288, "c": 3.051}, "sites": [["Hf", "4g", 0.1757, 0, 0], ["Nb", "4e", 0.25, 0.25, 0], ["Nb", "4i", 0, 0.3241, 0], ["Ru", "2c", 0.5, 0, 0.5], ["Ru", "2d", 0, 0, 0.5], ["Ru", "8q", 0.1046, 0.1785, 0.5], ["Ru", "8q", 0.1745, 0.3938, 0.5], ["B", "4g", 0.3785, 0, 0], ["B", "4i", 0, 0.1215, 0]], "relaxed_in": "r²SCAN", "starting_structure": "a guess, made by putting other elements into another crystal's structure, and relaxing or resizing it with learned potentials"}, "values": {"sites": {"Ru1": {"isomer_shift_mm_per_s": -0.11, "quadrupole_coupling_mm_per_s": 0.71, "Vzz_1e21_V_per_m2": 9.18, "asymmetry": 0.57, "Vzz_axis": "along c"}, "Ru2": {"isomer_shift_mm_per_s": -0.12, "quadrupole_coupling_mm_per_s": 0.56, "Vzz_1e21_V_per_m2": 7.28, "asymmetry": 0.7, "Vzz_axis": "along c"}, "Ru3": {"isomer_shift_mm_per_s": -0.12, "quadrupole_coupling_mm_per_s": -0.35, "Vzz_1e21_V_per_m2": -4.53, "asymmetry": 0.72, "Vzz_axis": "at 63° to its shortest bond (to B)"}, "Ru4": {"isomer_shift_mm_per_s": -0.12, "quadrupole_coupling_mm_per_s": 0.24, "Vzz_1e21_V_per_m2": 3.05, "asymmetry": 0.7, "Vzz_axis": "along c"}}, "mean_isomer_shift_mm_per_s": -0.12}, "ground_state": {"method": "r²SCAN", "program": "dft", "energy_above_hull_meV_per_atom": 0, "magnetic_order": "none"}, "notes_on_the_results": {"notes": ["By Löwdin's projections, Ru1's d orbitals hold 7.21 electrons, and dxy + dx²−y² − (dxz + dyz)/2 − dz² is +0.10, with z along the axis of Vzz; Ru2's d orbitals hold 7.26 electrons, and dxy + dx²−y² − (dxz + dyz)/2 − dz² is +0.10, with z along the axis of Vzz; Ru3's d orbitals hold 7.26 electrons, and dxy + dx²−y² − (dxz + dyz)/2 − dz² is −0.09, with z along the axis of Vzz. These counts move charge from anions to cations, so they compare only between sites with like neighbours, and to about 0.03 electron. A positive imbalance makes Vzz more positive, but uneven p orbitals, which aren't counted, often outweigh it."]}, "run_times": {"this_property": ["r²SCAN single point with electric field gradients, 2 runs (20 atoms): 19 s (324 k-points) and 34 s (704 k-points) on 16 vCPUs.", "r²SCAN single point (20 atoms, 324 k-points): 19 s on 16 vCPUs (AMD EPYC).", "Together these used 19 vCPU-minutes."]}}